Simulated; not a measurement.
{"material": "amorphous Lu₀.₇Zr₀.₃O₁.₆₅ on monolayer MoSe₂", "family": "amorphous insulators on monolayer channels", "design": {"channel": "MoSe2", "host": "Lu", "guest": "Zr", "share": 0.3, "nitrogen": 0}, "what": "one periodic stack of amorphous Lu₀.₇Zr₀.₃O₁.₆₅ and monolayer MoSe₂, with two interfaces", "formula": "Lu30Mo12Zr13H8O75Se24", "method": "A stack is periodic, with one perfect trigonal prismatic sheet of 12 formula units between the two faces of a film of the insulator. The film was melted and quenched alone by the learned potential PET-MAD, with every mass set to 25 u, and four hydrogens on each face, which extra anions balance (two H₂O in an oxide). Restraints kept it within 21 Å, the anions apart, and each hydrogen on an anion near its face. That potential, with D3's dispersion, laid the sheet on the film and set the stack's height. Then r²SCAN+rVV10 relaxed its atoms for up to about eight steps at Γ, and r²SCAN at one other k-point lined up the sheet and the film's middle by the potentials at their atoms. The insulator's edges are medians over 6 cells of the glass alone, which PET-MAD quenched and r²SCAN relaxed. They are from PBE0 with 1/ε∞ of exact exchange, in one snapshot of PET-MAD's zero-point and 300 K vibrations. The sheet is cut from the 2H crystal, as r²SCAN+rVV10 relaxes that. Its edges are the free sheet's in HSE06, each moved as spin–orbit coupling moves r²SCAN's. The code is our DFT code, but for the crystal, the spin–orbit shifts and the glass's ε∞, which are VASP's.", "check_against_measurements": {"summary": "This method failed its check, against 20 barriers for holes by photoemission on MoS₂ and WS₂ of one or more layers. A change of insulator was 1.31 eV off (root mean square), where 0.5 was allowed and predicting no change gives 1.28. The values were 1.0 eV off, and the worst, one each of TiO₂ and ZnO, 2.5 eV. Three changes of channel on silica were 0.95 eV off, against 0.57. Six conduction edges by internal photoemission were from 0.4 eV too low to 1.4 eV too high. These figures are from before hydrogen was tethered to the anions in the melt. The channel's gap, which the barrier for electrons subtracts, is unchecked, as are the density, the permittivity and the bonds.", "properties": {}}, "caveats": ["The barriers rest on the dipoles of the film's faces, which the potential and the assumed amount of hydrogen set, and the standard errors leave that out. The potential feels no long-range field, and nothing keeps a film unpolarised. So a stack's barriers are for the film's middle, between faces whose own can differ by 2 eV. An insulator that is grown on a sheet may meet it quite differently, and its screening of the sheet's gap isn't included.", "A stack has a gap if r²SCAN gives it over 0.3 eV at its one k-point. The others are averaged in, and the mean is unsound if they are the majority.", "By our own rule, a cell is partly crystallised if its cations' strongest Bragg peak is over half a perfect crystal's. Glassy ones have 0.15 to 0.4 of it, and some lie between.", "The hybrid's gaps of these glasses can miss those of real films by about 2 eV either way. Silica's is 9.9 eV against a measured 8.9 (Afanas'ev and Stesmans, 2000).", "The quick quench leaves defects in some films, such as molecules of water, or silicon with under four anions."], "this_stack": {"electron_barrier_ev": 2.28, "hole_barrier_ev": 1.746, "r2scan_gap_at_one_k_point_ev": 1.979}, "mean_of_all_stacks": {"electron_barrier_ev": 2.535, "hole_barrier_ev": 1.491, "percent_with_a_gap": 100.0}, "partly_crystallised": false, "strongest_bragg_peak_of_the_cations": 0.312, "closest_pair_across_without_hydrogen": {"atoms": "Se–Zr", "angstrom": 2.98}, "hydrogens_on_no_anion": 0, "quench_ps": 14.4, "structure_from_learned_potential": {"lattice_angstrom": [[11.46, 0.0, 0.0], [-5.73, 9.924, 0.0], [0.0, 0.0, 24.81]], "sites_fractional": [["Mo", 0.193, 0.667, 0.065], ["Se", 0.86, 0.3306, 0.9979], ["Se", 0.8619, 0.334, 0.1318], ["Mo", 0.3613, 0.9997, 0.0663], ["Se", 0.0273, 0.6666, 0.9978], ["Se", 0.0252, 0.6656, 0.1307], ["Mo", 0.1916, 0.1632, 0.065], ["Se", 0.8601, 0.8325, 0.9985], ["Se", 0.8604, 0.8315, 0.1321], ["Mo", 0.3615, 0.5008, 0.0655], ["Se", 0.0262, 0.1645, 0.9985], ["Se", 0.027, 0.1659, 0.1321], ["Mo", 0.5277, 0.8322, 0.0664], ["Se", 0.1939, 0.4993, 0.9987], ["Se", 0.1923, 0.4998, 0.1308], ["Mo", 0.5306, 0.3323, 0.0649], ["Se", 0.1954, 0.9993, 0.9986], ["Se", 0.1926, 0.9983, 0.1321], ["Mo", 0.6943, 0.6656, 0.0651], ["Se", 0.3612, 0.3325, 0.9989], ["Se", 0.3614, 0.3313, 0.1294], ["Mo", 0.8606, 0.9986, 0.0658], ["Se", 0.527, 0.6664, 0.9991], ["Se", 0.5278, 0.665, 0.1324], ["Mo", 0.6956, 0.1656, 0.0661], ["Se", 0.3619, 0.8335, 0.9993], ["Se", 0.3592, 0.8313, 0.1328], ["Mo", 0.8606, 0.4987, 0.0642], ["Se", 0.529, 0.1645, 0.9996], ["Se", 0.5297, 0.1669, 0.1323], ["Mo", 0.0268, 0.8328, 0.0649], ["Se", 0.6937, 0.499, 0.9976], ["Se", 0.6964, 0.4996, 0.131], ["Mo", 0.0254, 0.3307, 0.0651], ["Se", 0.6935, 0.9979, 0.9994], ["Se", 0.6944, 0.9989, 0.1329], ["Lu", 0.6102, 0.9859, 0.6293], ["O", 0.6128, 0.8084, 0.6477], ["O", 0.6416, 0.5275, 0.6928], ["Zr", 0.6162, 0.2111, 0.7067], ["Lu", 0.3269, 0.8957, 0.7518], ["O", 0.5737, 0.4063, 0.2471], ["Lu", 0.8166, 0.5821, 0.6307], ["Lu", 0.8034, 0.7906, 0.4232], ["O", 0.3888, 0.3474, 0.3264], ["O", 0.4233, 0.0597, 0.3439], ["Zr", 0.3323, 0.213, 0.5154], ["O", 0.2709, 0.1007, 0.4449], ["Lu", 0.6326, 0.929, 0.486], ["O", 0.7355, 0.0077, 0.5629], ["O", 0.9393, 0.7121, 0.3898], ["O", 0.1379, 0.2073, 0.5126], ["Lu", 0.229, 0.4427, 0.4825], ["O", 0.1244, 0.0817, 0.6855], ["O", 0.4081, 0.4298, 0.4933], ["O", 0.6841, 0.7733, 0.4953], ["O", 0.9963, 0.1834, 0.3535], ["O", 0.0089, 0.3476, 0.4817], ["O", 0.3683, 0.4883, 0.6616], ["O", 0.6591, 0.5739, 0.4228], ["Zr", 0.0023, 0.7114, 0.3034], ["O", 0.8231, 0.747, 0.7642], ["O", 0.998, 0.9079, 0.4653], ["O", 0.0226, 0.2414, 0.6145], ["O", 0.4668, 0.8418, 0.5548], ["O", 0.1981, 0.0229, 0.5719], ["O", 0.8556, 0.0677, 0.4564], ["O", 0.5038, 0.2597, 0.7655], ["O", 0.2184, 0.5707, 0.5512], ["O", 0.7658, 0.1415, 0.6785], ["O", 0.9543, 0.9858, 0.5726], ["Lu", 0.8344, 0.2428, 0.4282], ["Zr", 0.3666, 0.3177, 0.2462], ["O", 0.4649, 0.9986, 0.8175], ["O", 0.7837, 0.393, 0.6812], ["Zr", 0.9085, 0.3138, 0.6521], ["O", 0.2049, 0.9811, 0.7685], ["O", 0.4787, 0.6508, 0.7598], ["O", 0.6471, 0.1326, 0.4751], ["O", 0.2568, 0.3548, 0.7585], ["Zr", 0.2745, 0.5162, 0.725], ["O", 0.0931, 0.6584, 0.2539], ["O", 0.1667, 0.1656, 0.2751], ["Zr", 0.596, 0.2491, 0.8306], ["Lu", 0.2462, 0.0196, 0.3017], ["O", 0.0624, 0.3827, 0.2703], ["Zr", 0.1338, 0.8718, 0.4218], ["Zr", 0.9808, 0.0243, 0.3057], ["O", 0.099, 0.0054, 0.3664], ["O", 0.7317, 0.4397, 0.8311], ["O", 0.8048, 0.4183, 0.4767], ["O", 0.4335, 0.1118, 0.5379], ["Lu", 0.2002, 0.3619, 0.329], ["Lu", 0.2925, 0.1911, 0.7445], ["O", 0.3156, 0.4553, 0.2417], ["Lu", 0.2906, 0.7586, 0.5049], ["O", 0.2914, 0.6342, 0.4456], ["Zr", 0.8818, 0.2774, 0.3025], ["Lu", 0.2233, 0.5779, 0.2525], ["Lu", 0.1264, 0.6583, 0.6672], ["O", 0.3268, 0.6947, 0.6718], ["O", 0.182, 0.8162, 0.3473], ["O", 0.634, 0.4156, 0.5805], ["Lu", 0.4048, 0.6536, 0.6041], ["O", 0.6959, 0.2028, 0.7752], ["Lu", 0.4624, 0.3947, 0.4071], ["O", 0.8076, 0.5449, 0.3043], ["O", 0.5519, 0.8598, 0.4046], ["Lu", 0.7502, 0.8202, 0.5833], ["Lu", 0.5688, 0.2363, 0.298], ["Lu", 0.6572, 0.9405, 0.3337], ["O", 0.7529, 0.2957, 0.2594], ["Lu", 0.6247, 0.5473, 0.5131], ["Lu", 0.6683, 0.7223, 0.7115], ["O", 0.3908, 0.1477, 0.2464], ["O", 0.3195, 0.2834, 0.5915], ["O", 0.7183, 0.1368, 0.3546], ["O", 0.003, 0.616, 0.5973], ["O", 0.4297, 0.2282, 0.6719], ["O", 0.9053, 0.3979, 0.367], ["O", 0.5563, 0.5945, 0.5866], ["O", 0.4599, 0.8328, 0.2913], ["Lu", 0.9276, 0.1665, 0.5368], ["Lu", 0.3437, 0.759, 0.3747], ["O", 0.8519, 0.3191, 0.5717], ["Lu", 0.7872, 0.545, 0.7584], ["O", 0.9639, 0.6514, 0.7112], ["O", 0.3261, 0.8966, 0.4391], ["O", 0.2034, 0.8716, 0.6697], ["Lu", 0.9861, 0.5047, 0.5244], ["Lu", 0.7894, 0.4911, 0.3964], ["O", 0.8211, 0.6802, 0.5518], ["O", 0.0256, 0.8817, 0.2719], ["O", 0.4503, 0.2089, 0.8854], ["Lu", 0.4739, 0.1137, 0.4261], ["O", 0.5277, 0.3064, 0.4785], ["O", 0.8478, 0.7821, 0.6535], ["Zr", 0.4867, 0.4172, 0.6351], ["O", 0.8076, 0.8849, 0.348], ["O", 0.4767, 0.0074, 0.692], ["O", 0.0929, 0.7358, 0.4914], ["O", 0.0808, 0.4505, 0.6911], ["O", 0.2351, 0.3336, 0.4116], ["Lu", 0.0736, 0.1261, 0.4306], ["Zr", 0.6406, 0.2571, 0.5388], ["O", 0.2682, 0.5742, 0.3331], ["O", 0.5939, 0.3171, 0.3781], ["Lu", 0.0221, 0.8651, 0.7163], ["Zr", 0.12, 0.1351, 0.6112], ["O", 0.5921, 0.1626, 0.6124], ["Lu", 0.3639, 0.0494, 0.624], ["Lu", 0.0219, 0.8411, 0.5446], ["O", 0.8308, 0.0647, 0.2659], ["O", 0.2166, 0.6694, 0.7642], ["H", 0.8102, 0.055, 0.2278], ["H", 0.7965, 0.472, 0.2802], ["H", 0.6348, 0.4951, 0.2606], ["H", 0.443, 0.8993, 0.2749], ["H", 0.3787, 0.1229, 0.8972], ["H", 0.1448, 0.6322, 0.7902], ["H", 0.5426, 0.9876, 0.814], ["H", 0.4835, 0.6197, 0.7952]]}, "structure_after_r2scan": {"lattice_angstrom": [[11.46, 0.0, 0.0], [-5.73, 9.924, 0.0], [0.0, 0.0, 24.81]], "sites_fractional": [["Mo", 0.1746, 0.577, 0.0686], ["Se", 0.841, 0.2426, 0.0011], ["Se", 0.8443, 0.2458, 0.1352], ["Mo", 0.3432, 0.9122, 0.0708], ["Se", 0.0099, 0.5793, 0.0014], ["Se", 0.0071, 0.5753, 0.1357], ["Mo", 0.1754, 0.0775, 0.0696], ["Se", 0.8443, 0.7451, 0.002], ["Se", 0.842, 0.7429, 0.1363], ["Mo", 0.3426, 0.4135, 0.0678], ["Se", 0.0097, 0.076, 0.0018], ["Se", 0.0087, 0.0784, 0.1361], ["Mo", 0.5105, 0.7441, 0.0696], ["Se", 0.1754, 0.412, 0.0007], ["Se", 0.1738, 0.4094, 0.1346], ["Mo", 0.511, 0.2448, 0.0692], ["Se", 0.1777, 0.9119, 0.003], ["Se", 0.1754, 0.9115, 0.1374], ["Mo", 0.6767, 0.577, 0.0682], ["Se", 0.3432, 0.2442, 0.0022], ["Se", 0.3432, 0.2482, 0.1344], ["Mo", 0.8429, 0.9107, 0.0693], ["Se", 0.5106, 0.5795, 0.0013], ["Se", 0.5109, 0.5765, 0.1356], ["Mo", 0.6758, 0.0771, 0.0694], ["Se", 0.3437, 0.7462, 0.0032], ["Se", 0.3421, 0.7423, 0.1366], ["Mo", 0.8427, 0.411, 0.0677], ["Se", 0.5088, 0.0763, 0.0031], ["Se", 0.5115, 0.0796, 0.1374], ["Mo", 0.0101, 0.7447, 0.0695], ["Se", 0.6748, 0.4095, 0.001], ["Se", 0.679, 0.4117, 0.1353], ["Mo", 0.0091, 0.2438, 0.0677], ["Se", 0.6761, 0.9107, 0.0024], ["Se", 0.6769, 0.9112, 0.1366], ["Lu", 0.6199, 0.0185, 0.6261], ["O", 0.6197, 0.8396, 0.6491], ["O", 0.6457, 0.5533, 0.6915], ["Zr", 0.614, 0.2283, 0.7039], ["Lu", 0.3408, 0.8863, 0.7484], ["O", 0.5806, 0.4306, 0.2515], ["Lu", 0.8111, 0.6008, 0.6287], ["Lu", 0.8097, 0.8216, 0.4221], ["O", 0.3837, 0.3655, 0.3282], ["O", 0.4289, 0.0771, 0.3458], ["Zr", 0.333, 0.2452, 0.5152], ["O", 0.2731, 0.1359, 0.4433], ["Lu", 0.6345, 0.954, 0.4842], ["O", 0.7389, 0.0276, 0.5597], ["O", 0.9431, 0.7417, 0.3909], ["O", 0.1397, 0.2417, 0.5114], ["Lu", 0.233, 0.4746, 0.4849], ["O", 0.1271, 0.1025, 0.6823], ["O", 0.4132, 0.4632, 0.4924], ["O", 0.6891, 0.799, 0.4943], ["O", 0.0012, 0.2146, 0.3518], ["O", 0.0126, 0.3805, 0.4789], ["O", 0.3789, 0.5263, 0.6638], ["O", 0.6623, 0.6037, 0.4206], ["Zr", 0.0152, 0.742, 0.3015], ["O", 0.8388, 0.7687, 0.7593], ["O", 0.0019, 0.94, 0.468], ["O", 0.0257, 0.2789, 0.6115], ["O", 0.4724, 0.8761, 0.5573], ["O", 0.2079, 0.0751, 0.5669], ["O", 0.8565, 0.0953, 0.4538], ["O", 0.5027, 0.2683, 0.7664], ["O", 0.2209, 0.6122, 0.5602], ["O", 0.7701, 0.1788, 0.673], ["O", 0.959, 0.0183, 0.5754], ["Lu", 0.8335, 0.2686, 0.4251], ["Zr", 0.3755, 0.3439, 0.2482], ["O", 0.4784, 0.998, 0.8099], ["O", 0.7738, 0.4147, 0.6833], ["Zr", 0.9117, 0.3559, 0.6457], ["O", 0.2205, 0.9804, 0.7521], ["O", 0.4859, 0.6691, 0.7601], ["O", 0.6454, 0.156, 0.4718], ["O", 0.2581, 0.3648, 0.7549], ["Zr", 0.2713, 0.5315, 0.7287], ["O", 0.1203, 0.7064, 0.2523], ["O", 0.1708, 0.1932, 0.2739], ["Zr", 0.6138, 0.269, 0.8274], ["Lu", 0.2532, 0.0497, 0.305], ["O", 0.076, 0.4261, 0.2701], ["Zr", 0.1323, 0.8991, 0.4247], ["Zr", 0.9853, 0.0524, 0.3044], ["O", 0.0977, 0.0316, 0.3674], ["O", 0.7454, 0.4601, 0.8264], ["O", 0.8023, 0.4439, 0.4718], ["O", 0.4324, 0.1346, 0.5332], ["Lu", 0.2047, 0.3921, 0.3291], ["Lu", 0.2955, 0.1991, 0.7407], ["O", 0.3289, 0.4864, 0.2424], ["Lu", 0.2922, 0.7931, 0.5108], ["O", 0.2947, 0.6693, 0.4507], ["Zr", 0.8934, 0.3095, 0.299], ["Lu", 0.2509, 0.6229, 0.2548], ["Lu", 0.1309, 0.6735, 0.6527], ["O", 0.3288, 0.7304, 0.6807], ["O", 0.1846, 0.8448, 0.3502], ["O", 0.6328, 0.4414, 0.5792], ["Lu", 0.4163, 0.6921, 0.6106], ["O", 0.7016, 0.2167, 0.7717], ["Lu", 0.4651, 0.4233, 0.4073], ["O", 0.8213, 0.5761, 0.3009], ["O", 0.556, 0.8895, 0.4019], ["Lu", 0.7532, 0.8458, 0.5829], ["Lu", 0.5805, 0.2529, 0.2994], ["Lu", 0.6575, 0.9673, 0.3301], ["O", 0.7651, 0.3283, 0.2558], ["Lu", 0.6295, 0.5763, 0.512], ["Lu", 0.675, 0.7463, 0.713], ["O", 0.3999, 0.1723, 0.2492], ["O", 0.3216, 0.3253, 0.5904], ["O", 0.7194, 0.1665, 0.3483], ["O", 0.9617, 0.5537, 0.6033], ["O", 0.4287, 0.2519, 0.6693], ["O", 0.9071, 0.4251, 0.3643], ["O", 0.5618, 0.6264, 0.5862], ["O", 0.4553, 0.8518, 0.2878], ["Lu", 0.9269, 0.1934, 0.5352], ["Lu", 0.346, 0.7904, 0.3782], ["O", 0.8363, 0.3195, 0.5623], ["Lu", 0.802, 0.5654, 0.7536], ["O", 0.9797, 0.6726, 0.7037], ["O", 0.3234, 0.9247, 0.4421], ["O", 0.1722, 0.875, 0.6375], ["Lu", 0.9781, 0.5267, 0.5198], ["Lu", 0.7916, 0.5204, 0.3926], ["O", 0.8341, 0.7042, 0.5511], ["O", 0.0333, 0.9115, 0.2724], ["O", 0.5007, 0.2052, 0.8957], ["Lu", 0.4712, 0.1407, 0.428], ["O", 0.5294, 0.3359, 0.4773], ["O", 0.8505, 0.804, 0.6502], ["Zr", 0.4867, 0.4449, 0.6354], ["O", 0.8102, 0.9159, 0.3469], ["O", 0.4708, 0.0233, 0.6856], ["O", 0.0921, 0.7644, 0.4971], ["O", 0.0856, 0.4752, 0.6894], ["O", 0.2373, 0.3694, 0.4124], ["Lu", 0.0772, 0.1588, 0.4297], ["Zr", 0.64, 0.2818, 0.5367], ["O", 0.2792, 0.6065, 0.336], ["O", 0.5959, 0.3439, 0.3764], ["Lu", 0.0278, 0.8806, 0.7072], ["Zr", 0.1238, 0.1744, 0.6113], ["O", 0.5884, 0.1886, 0.6099], ["Lu", 0.3619, 0.0705, 0.6186], ["Lu", 0.033, 0.8817, 0.5504], ["O", 0.8385, 0.0948, 0.2637], ["O", 0.2326, 0.6675, 0.7792], ["H", 0.8224, 0.0868, 0.2252], ["H", 0.8086, 0.5005, 0.2776], ["H", 0.6492, 0.5188, 0.2635], ["H", 0.4401, 0.9185, 0.2703], ["H", 0.4368, 0.1117, 0.9005], ["H", 0.1597, 0.6337, 0.8046], ["H", 0.568, 0.0146, 0.8023], ["H", 0.4898, 0.6623, 0.7988]]}, "definitions": "The barrier for holes is the channel's valence edge less the insulator's, and that for electrons is the insulator's conduction edge less the channel's. By our own rule, the glass's valence edge passes over one filled level for every 20 anions, which in oxides usually puts it 0.2 to 0.7 eV under the highest, and with nitrogen can put it further. Its conduction edge passes over up to as many empty levels that are spread over fewer than ten atoms.", "run_times": ["r²SCAN and HSE06 on the channel in our DFT code, 2 runs (3 to 12 atoms): 10 to 58 s each on 16 vCPUs (AMD EPYC).", "melt, quench and vibrations of the glass with PET-MAD, 6 runs (98 atoms): 1,719 to 1,880 s each on 4 vCPUs (AMD EPYC).", "r²SCAN relaxation of the glass in our DFT code, 6 runs (98 atoms): 248 to 1,108 s each on 16 vCPUs (AMD EPYC, Intel Xeon).", "levels of the glass in our DFT code, once with HSE06 and twice with dielectric-dependent PBE0, 6 runs (98 atoms): 368 to 1,515 s each on 16 vCPUs (AMD EPYC, Intel Xeon).", "melt and quench of the film with PET-MAD, 16 runs (126 atoms): 690 to 2,438 s each on 4 vCPUs (AMD EPYC, Intel Xeon).", "relaxation of the sheet on the film with PET-MAD and D3, 16 runs (162 atoms): 338 to 727 s each on 4 vCPUs (AMD EPYC).", "r²SCAN+rVV10 relaxation of the stack in our DFT code, 16 runs (162 atoms): 112 to 568 s each on 16 vCPUs (AMD EPYC, Intel Xeon)."]}